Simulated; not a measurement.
{"formula": "NaTlIn2Cl4", "space_group": "P2/m", "property": "refractive index and optical absorption", "method": {"name": "r²SCAN+rVV10 by independent particles, moved to HSE06's gap, without excitons, local fields, phonons or spin–orbit coupling", "program": "dft", "known_error": "In our tests on 54 crystals with direct gaps over 1.2 eV, it missed the refractive index measured below the gap by 3% on average, while Abbe numbers were about a quarter too high, and absorption near the edge was often only half the measured."}, "notes": ["If p, d or f levels of Tl form a band edge, spin–orbit coupling mixes them, which can brighten a weak or forbidden transition, though not one that parity forbids, and can shrink the spread between polarisations.", "The onsets share the error of HSE06's gap. In our tests on 150 semiconductors to which it gave 1 to 4 eV, HSE06 missed the measured gap by 0.3 eV on average, and was up to about 1 eV too narrow in ionic ones.", "In our tests on five halides of Tl or Pb, HSE06's gap with the coupling was 0.4 to 1.0 eV narrower than the measured one.", "Coordinates of k are in the reciprocal axes of the conventional cell.", "The remaining notes are on the crystal's structure and ground state.", "Without spin–orbit coupling, the gap in r²SCAN+rVV10 of a halide of Tl or Pb is typically about 10% too narrow."], "caution": "Some of these results are doubtful; see the notes after them.", "values": {"refractive_index_at_long_wavelengths": 2.12, "electronic_permittivity": 4.51, "refractive_index_at_589_nm": 2.35, "refractive_index_at_589_nm_by_polarisation": {"at 14° from c": 2.3, "along b": 2.38, "at 32° from a": 2.38}, "birefringence_at_long_wavelengths": 0.018, "birefringence_at_589_nm": 0.087, "abbe_number": null, "onset_of_direct_absorption_at_1_per_μm_eV": 2.13, "onset_above_band_gap_eV": 0.23, "onset_of_direct_absorption_at_10_per_μm_eV": 3.3, "direct_absorption_at_589_nm_per_μm": 0.67, "efficiency_of_an_ideal_solar_cell_0.5_μm_thick_by_direct_absorption_percent": 18.1}, "structure": {"cell": {"a": 7.571, "b": 4.251, "c": 7.673, "beta": 108.17}, "sites": [["Na", "1a", 0, 0, 0], ["Tl", "1e", 0.5, 0.5, 0], ["In", "1f", 0, 0.5, 0.5], ["In", "1g", 0.5, 0, 0.5], ["Cl", "2m", 0.2307, 0, 0.7651], ["Cl", "2n", 0.2231, 0.5, 0.2251]], "relaxed_in": "r²SCAN+rVV10", "starting_structure": "a calculated one from the Alexandria database"}, "ground_state": {"method": "r²SCAN+rVV10", "program": "dft", "energy_above_hull_meV_per_atom": 93, "magnetic_order": "none"}, "notes_on_the_results": {"notes": ["Every transition is moved up by 0.47 eV, which makes the least direct gap 1.95 eV, as in HSE06. The band gap in HSE06 is 1.90 eV, and without phonons nothing is absorbed between the two.", "The transition across r²SCAN+rVV10's least direct gap, at the zone-boundary point k = (0.5, 0.5, −0.5), is weak: its Kane energy 2|p|²/m is 0.46 eV, as a mean over polarisations. The first transition at that point whose mean Kane energy is 1 eV or more lies 0.16 eV higher.", "Some polarisation reaches 1 per μm at 2.04 eV, and at 2.14 eV all of them do, a spread of 0.10 eV. The first polarisation lies at 31° from a and the last nearly perpendicular to the ab plane, 54° apart.", "Up to 9 eV, the mean ε₂, smoothed by 0.1 eV, has peaks of 2.0 at 3.6 eV, 6.7 at 5.8 eV and 3.8 at 7.6 eV.", "Light of 589 nm lies above the direct gap, so the index there is the real part of a complex one, which we haven't tested and which can change fast with the wavelength. The mean index rises by 0.1011 from 656 to 486 nm, for an Abbe number of 13.4, which doesn't count, since the crystal absorbs at or near those wavelengths.", "Sunlight (AM1.5G) offers 17.0 mA/cm² above the band gap of 1.90 eV, of which a film 500 nm thick on a mirror, with no reflection at its front, absorbs 12.4 by direct transitions. With only the radiative loss of a perfect absorber with that gap, a film's efficiency would be 18.1%.", "Spin–orbit coupling, which is left out, narrows the least direct gap by 0.07 eV, and may move the onsets by as much."]}, "run_times": {"this_property": ["HSE06 single point (8 atoms, 72 k-points): 14 s on 16 vCPUs (AMD EPYC).", "r²SCAN+rVV10 single point with independent-particle optics (8 atoms, 80 k-points, 80 bands, k·p interpolation between the k-points): 54 s on 4 vCPUs (Intel Xeon).", "r²SCAN+rVV10 single point with independent-particle optics (8 atoms, 80 k-points, 1 k-point for the optics, 14 empty bands): 39 s on 4 vCPUs (Intel Xeon).", "Together these used 9.9 vCPU-minutes."]}}